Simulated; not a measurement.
{"formula": "CoB2O4", "space_group": "C2/c", "property": "orbital make-up of the electronic states", "method": {"name": "r²SCAN+U (U = 2.3 eV on Co), with Löwdin's projections of the states", "program": "our DFT code", "known_error": "In our tests on eleven compounds of Cr to Ni, VASP's U, which acts on other orbitals than our DFT code's, gave the d states 1 to 9 points more of the valence edge, in one made the lowest empty state another band's, and moved the d states' centre up by up to 0.4 eV and the anion's p down by up to 0.6 in the five where those were compared, while another choice of orbitals often changes a share by 10 to 60% of itself."}, "notes": ["Our DFT code projects the states on free atoms' orbitals, made orthogonal by Löwdin's method, and our own script averages over energy, so counts and shares are approximate.", "A shell's centre is the mean energy of the middle 80% of its filled states, over all its element's atoms, and its marks are the means around their 10% and 90% points. Its count includes its share of the bonds, so a formally empty shell has one too.", "What a shell has below the lowest energy that is counted, as in the 2s bands of N, O and F, is left out, so its count can be short.", "Energies are from the valence-band top, and states are counted down to −12 eV. A shell may have gaps between its marks, so its centre is a mean and needn't be a level. Weight in a distant band can pull a mark far out, and the centre too.", "The U lowers the filled states of the shell that it acts on and raises the empty ones, so these figures depend on its size.", "The shares of the highest filled and the lowest empty state are means over any states that are degenerate with them. Those within 0.3 eV can differ, since a flatter band nearby can outweigh that state.", "The rest of the states lies in shells that aren't named, such as most elements' outer s, or in no orbital, as between the atoms. Most metals' empty p shells aren't projected on, so their neighbours' counts and shares take in part of that weight.", "The remaining notes are on the crystal's structure and ground state.", "In our tests on oxides, the gap in r²SCAN with a U missed measured ones by 0.5 eV on average, and was about as often too wide as too narrow.", "r²SCAN+U can choose the wrong magnetic order, or give one to a crystal that really has none."], "caution": "The crystal's structure or ground state is in some doubt; see the notes after the results.", "values": {"filled_shells": {"Co 3d": {"electrons_per_atom": 7.2, "centre_eV": -2.57, "lower_mark_eV": -5.3, "upper_mark_eV": -0.5}, "B 2p": {"electrons_per_atom": 1.0, "centre_eV": -6.22, "lower_mark_eV": -8.3, "upper_mark_eV": -3.2}, "O 2p": {"electrons_per_atom": 5.0, "centre_eV": -4.19, "lower_mark_eV": -8.1, "upper_mark_eV": -1.1}}, "shares_within_0.3_eV_of_the_valence_band_top_percent": {"Co 3d": 69, "O 2p": 30, "the rest": 1}, "shares_within_0.3_eV_of_the_conduction_band_bottom_percent": {"Co 3d": 94, "O 2p": 4, "B 2p": 1, "the rest": 2}, "shares_of_the_highest_filled_state_percent": {"Co 3d": 69, "O 2p": 30, "B 2p": 1, "the rest": 1}, "shares_of_the_lowest_empty_state_percent": {"Co 3d": 94, "O 2p": 3, "B 2p": 1, "the rest": 3}}, "structure": {"cell": {"a": 9.354, "b": 5.616, "c": 4.429, "beta": 108.42}, "sites": [["Co", "4e", 0, 0.1568, 0.25], ["B", "8f", 0.1865, 0.3922, 0.875], ["O", "8f", 0.139, 0.4131, 0.533], ["O", "8f", 0.1448, 0.1527, 0.9781]], "relaxed_in": "r²SCAN+U (U = 2.3 eV on Co)", "starting_structure": "a calculated one from the Materials Project"}, "ground_state": {"method": "r²SCAN+U", "program": "our DFT code", "energy_above_hull_meV_per_atom": 47, "magnetic_order": "antiferromagnetic"}, "notes_on_the_results": {"notes": ["The remaining notes are on the crystal's structure and ground state.", "The electrons with a U may settle in several states, and this is the lowest that a search found in this cell."]}, "run_times": {"this_property": ["Our DFT code, r²SCAN+U single point with density of states (28 atoms, 90 k-points, 910-point k-mesh for the density of states, spin-polarised): 82 s on 16 vCPUs (AMD EPYC)."]}}